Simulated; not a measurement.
{"formula": "BaGa4Se7", "space_group": "Pc", "property": "the gap and the moments in a hybrid functional", "method": {"name": "a hybrid functional, starting from the crystal as relaxed in r²SCAN+rVV10", "program": "dft", "settings": {"hybrid": "B3LYP"}, "run_in": "B3LYP", "as_run": ["The DFT code calculated the crystal as relaxed in r²SCAN+rVV10, with no atom moved, in B3LYP, which has 20% exact exchange at every range, with parameters fitted to molecules."], "in_general": "Bands and any moments are made self-consistent in the hybrid from the ground state's magnetic order, with atoms held and without spin–orbit coupling. The less a crystal screens, the more exact exchange it needs. In our tests against 125 nonmagnetic solids' measured gaps, HSE06 was mostly nearer where PBE0 gave under 5 eV, which averaged 0.5 too wide. PBE0 was nearer above. Beyond 6.5 eV both fell short. The DFT code gives the levels and the moments, and our own scripts find the band edges among them."}, "notes": ["The DFT code calculated the crystal as relaxed in r²SCAN+rVV10, with no atom moved, in B3LYP, which has 20% exact exchange at every range, with parameters fitted to molecules."], "structure": {"cell": {"a": 7.648, "b": 6.523, "c": 14.711, "beta": 121.09}, "sites": [["Ba", "2a", 0, 0.1457, 0], ["Ga", "2a", 0.0737, 0.3431, 0.3194], ["Ga", "2a", 0.3287, 0.1359, 0.8219], ["Ga", "2a", 0.558, 0.3351, 0.3059], ["Ga", "2a", 0.5669, 0.4896, 0.0471], ["Se", "2a", 0.2387, 0.3928, 0.5048], ["Se", "2a", 0.2366, 0.481, 0.7373], ["Se", "2a", 0.4673, 0.0097, 0.2231], ["Se", "2a", 0.5622, 0.1339, 0.0082], ["Se", "2a", 0.7492, 0.4696, 0.7429], ["Se", "2a", 0.7826, 0.3514, 0.4929], ["Se", "2a", 0.9968, 0.0041, 0.7672]], "relaxed_in": "r²SCAN+rVV10", "starting_structure": "a measured one from the Crystallography Open Database"}, "values": {"band_gap_by_B3LYP_in_eV": 2.89}, "notes_on_the_results": {"notes": ["Band gap (B3LYP): 2.89 eV, direct, at Γ. r²SCAN+rVV10's own gap is 2.12 eV, and direct."]}, "run_times": {"this_calculation": ["B3LYP single point with band energies (24 atoms, 18 k-points, bands at 7 k-points): 96 s on 32 vCPUs (Intel Xeon)."]}}